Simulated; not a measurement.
{"formula": "CuV(PO4)2", "space_group": "P2_1/m", "property": "magnetic ground state among collinear orders", "method": {"name": "r²SCAN", "program": "dft", "known_error": "On insulators without a U in our tests, it told rightly whether a magnet has a net moment or is an antiferromagnet in 124 of 135, missed measured ordered moments by 0.4 μB on average, and gave an order to 9 of 22 that really have none. Its competing phases and elements may have used any of our builds. Put on one zero, their energies agreed within 0.13 meV per atom in nine of ten, but about one magnetic run in fifty ended in another state."}, "notes": ["The moments are spins alone, and a site's is that within a sphere whose radius is about 0.4 of its atom's shortest bond.", "A label such as O2 counts that element's sites, in the structure's order.", "r²SCAN binds monovalent Cu in oxides too weakly against divalent Cu and the metal, by about 0.1 eV for each Cu atom in our test against measurement. So it makes Cu₂O unstable against CuO and Cu, though the real one is stable."], "caution": "Some of these results are doubtful; see the notes after them.", "values": {"magnetic_order": "antiferromagnetic", "kind_of_order_is_decided_in_this_method": false, "net_moment_μB_per_formula_unit": 0.0, "site_moments_μB": {"Cu": [0.7, -0.7], "V": [0.82, -0.82], "O2": [0.07, -0.07], "O4": [0.04, -0.04], "O5": [0.04, -0.04]}, "list_of_orders": [{"order": "the ground state's order (spins opposed in all of the Cu–V pairs at 3.69 Å and all at 3.98 Å)", "energy_meV_per_magnetic_atom": -8.5}, {"order": "spins opposed in half of the Cu–V pairs at 3.69 Å, half at 3.98 Å and all of the Cu–Cu pairs at 4.78 Å", "energy_meV_per_magnetic_atom": -8.2}, {"order": "spins opposed in half of the Cu–V pairs at 3.69 Å, half at 3.98 Å and none of the Cu–Cu pairs at 4.78 Å", "energy_meV_per_magnetic_atom": -8.1}, {"order": "Cu opposed to V (spins opposed in all of the Cu–V pairs at 3.69 Å and all at 3.98 Å)", "energy_meV_per_magnetic_atom": -7.3}, {"order": "parallel spins", "energy_meV_per_magnetic_atom": 0}]}, "structure": {"cell": {"a": 4.779, "b": 5.818, "c": 9.715, "beta": 92.8}, "sites": [["Cu", "2e", 0.1052, 0.25, 0.2132], ["V", "2e", 0.4352, 0.25, 0.7179], ["P", "2e", 0.5929, 0.25, 0.4105], ["P", "2e", 0.8855, 0.25, 0.9031], ["O", "2e", 0.1924, 0.25, 0.8678], ["O", "2e", 0.2777, 0.25, 0.3897], ["O", "2e", 0.6775, 0.25, 0.5645], ["O", "2e", 0.857, 0.25, 0.0564], ["O", "4f", 0.2838, 0.5518, 0.1711], ["O", "4f", 0.2773, 0.5344, 0.6596]], "relaxed_in": "r²SCAN", "starting_structure": "a calculated one from the Materials Project"}, "ground_state": {"method": "r²SCAN", "program": "dft", "energy_above_hull_meV_per_atom": 35}, "notes_on_the_results": {"notes": ["By their coarse meshes of k-points, the list's energies can be several meV off.", "The magnetic order is undecided, since the lowest states are too close to rank with confidence. One of them has a net moment of 1.0 μB per formula unit, and the values are for another. Spins are opposed in all of the Cu–V pairs at 3.69 Å and in all at 3.97 Å.", "This is the lowest state found from 27 collinear starts. The list's distances and energies, per Cu or V atom, are from rougher runs with fewer k-points, on the structure relaxed from parallel spins. With the two compared states relaxed and with the full k-points, this state lies 9.0 meV per Cu or V atom below parallel spins. The list leaves out further states, from −7.7 up.", "Without a U, the gap in r²SCAN of a compound with moments on an open d shell can be several times too narrow."]}}